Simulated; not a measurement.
{"formula": "V2O5", "space_group": "Pmmn", "property": "quasiparticle band gap", "method": {"name": "G₀W₀ from r²SCAN with the DFT code's correction for the incomplete basis, without phonons or spin–orbit coupling", "program": "The DFT code, with the basis correction from", "known_error": "In our tests on 28 compounds of Ti, V or Cr, G₀W₀ from r²SCAN with the basis correction and the self-energy's diagonal alone missed 9 measured band gaps by 0.3 eV on average (by 6% in the median) and by 0.9 at worst, and was too wide in 7 and too narrow in 2. It lay from 0.27 eV below to 2.61 eV above the 19 measured optical gaps, which excitons can lower, and differed from them by 32% in the median. Spin–orbit coupling was included in 24 of those tests."}, "notes": ["Excitons absorb light below this gap: by some tens of meV in a covalent semiconductor, by up to several tenths of an eV in an oxide, and by 1 to 4 eV where molecular ions or separate groups, such as NO₂⁻ or VO₄³⁻, hold them.", "Coordinates of k are in the reciprocal axes of the conventional cell.", "The remaining notes are on the crystal's structure and ground state.", "A real form can lie above another if it is made at high pressure or temperature. DFT can also misrank two forms, as r²SCAN puts rutile above anatase, and hcp Co above bcc."], "caution": "The crystal's structure or ground state is in some doubt; see the notes after the results.", "values": {"band_gap_eV": 3.1, "gap_type": "indirect", "valence_top_at": "zone-boundary point k = (0.5, 0, 0.5)", "conduction_bottom_at": "Γ", "least_direct_gap_eV": 3.45, "least_direct_gap_at": "zone-boundary point k = (0, 0, 0.5)", "numerical_error_eV": 0.25, "quasiparticle_weight_at_valence_top": 0.71, "quasiparticle_weight_at_conduction_bottom": 0.71, "gap_between_the_same_states_in_r²SCAN_eV": 2.06, "gap_between_the_same_states_with_bare_exchange_eV": 14.5}, "measured": ["Measured: band gap 2.2 eV (indirect).", "Measured: band gap 2.3 eV.", "Measured: optical gap 2.3 eV (orthorhombic layered (Pmmn), single crystal, 300 K, transmission EELS).", "Measured: smallest direct gap 2.3 eV (powder, diffuse reflectance)."], "structure": {"origin_choice": 2, "cell": {"a": 3.535, "b": 11.564, "c": 4.222}, "sites": [["V", "4e", 0.25, 0.1018, 0.1118], ["O", "2a", 0.25, 0.25, 1.0064], ["O", "4e", 0.25, 0.1032, 0.4852], ["O", "4e", 0.25, 0.5687, 0.9962]], "relaxed_in": "r²SCAN+rVV10", "starting_structure": "a measured one from the Crystallography Open Database"}, "ground_state": {"method": "r²SCAN+rVV10", "program": "dft", "energy_above_hull_meV_per_atom": 13, "band_gap_eV": 2.05, "magnetic_order": "none"}, "notes_on_the_results": {"notes": ["G₀W₀ starts from r²SCAN without rVV10, whose gap on this structure is 2.05 eV.", "On 36 k-points, with the screening and the empty bands cut off at 100 eV, G₀W₀'s gap is an unconverged 3.37 eV between the final edge states. Extrapolating the mesh, from 16 and 36 points, changes that by −0.02 eV. The DFT code's own correction for the incomplete basis, taken from two further runs on that finer mesh, one without it and one with it and with the program's own choice of bands and screening cutoff, changes it by −0.24 eV. The numerical error is about ±0.25 eV, mostly from the basis. The basis's share of that error isn't measured for this crystal, but is taken as 40% of the correction, and at least 0.25 eV.", "The compact d levels of V converge very slowly with the basis in GW, so where they form a band edge, the gap rests on the DFT code's correction for that basis, and may be off by a few tenths of an eV. Its accuracy isn't established for V, where the error may be larger.", "As is usual, this G₀W₀ takes only the self-energy's diagonal, and linearises the quasiparticle equation. The weights Z are from the runs without the basis correction.", "The DFT code gives the quasiparticle levels and their correction for the basis, and our own scripts extrapolate them in k-points and interpolate them onto a denser mesh of k-points.", "The remaining notes are on the crystal's structure and ground state.", "The crystal lies 13 meV per atom above another structure of this formula, one from our own calculations in space group P4/n."]}, "run_times": {"this_property": ["G₀W₀@r²SCAN quasiparticle energies with their ground state, 2 runs (14 atoms, 448 bands, 100 eV screening cutoff): 29 s (16 k-points) and 72 s (36 k-points) on 4 vCPUs (AMD EPYC).", "r²SCAN+rVV10 single point with band energies (14 atoms, 48 k-points, bands at 16 k-points): 8 s on 4 vCPUs (AMD EPYC).", "G₀W₀@r²SCAN quasiparticle energies without the basis correction, with their ground state (14 atoms, 36 k-points, 448 bands, 100 eV screening cutoff): 75 s on 4 vCPUs (Intel Xeon).", "G₀W₀@r²SCAN quasiparticle energies with the basis correction, with their ground state (14 atoms, 36 k-points, 327 bands, 101 eV screening cutoff): 69 s on 4 vCPUs (Intel Xeon).", "Together these used 17 vCPU-minutes."]}}